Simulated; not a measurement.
{"formula": "Bi2CuO4", "space_group": "I4cm", "property": "band gap", "method": {"name": "HSE06, without phonons or spin–orbit coupling, but for the values that name the coupling", "program": "dft", "known_error": "In our tests on nine magnetic oxides of copper, HSE06's gap was always wider than the measured one, by 1.4 eV on average."}, "notes": ["HSE06's band edges were sought on its k-mesh, at points where the ground state's bands lie at or near their edges, and where its own levels pointed to a narrower gap. So a place that symmetry doesn't fix is usually taken from those bands, and is only rough.", "Excitations within a partly filled d shell can absorb light far below this gap.", "That is with the moments along c, and is only an estimate, since a magnet's band edges may be other states in the two methods.", "Coordinates of k are in the reciprocal axes of the conventional cell.", "The remaining notes are on the crystal's structure and ground state.", "A real form can lie above another if it is made at high pressure or temperature. DFT can also misrank two forms, as r²SCAN puts rutile above anatase, and hcp Co above bcc.", "r²SCAN binds monovalent Cu in oxides too weakly against divalent Cu and the metal, by about 0.1 eV for each Cu atom in our test against measurement. So it makes Cu₂O unstable against CuO and Cu, though the real one is stable.", "r²SCAN can choose the wrong magnetic order, or give one to a crystal that really has none."], "caution": "The crystal's structure or ground state is in some doubt; see the notes after the results.", "values": {"band_gap_eV": 3.27, "gap_type": "indirect", "valence_top_at": "near k = (0.58, 0, 0)", "conduction_bottom_at": "zone-boundary point k = (1, 0, 0)", "least_direct_gap_eV": 3.35, "least_direct_gap_at": "zone-boundary point k = (0.5, 0, 0.5)", "band_gap_with_spin_orbit_eV": 3.21, "sizes_of_the_largest_moments_within_atomic_spheres_μB": {"Cu": 0.7}}, "measured": ["Measured on CuBi2O4 (P4/ncc): band gap 1.7 eV.", "Measured on CuBi2O4 (P4/ncc): band gap 1.75 eV.", "Measured on Cu(BiO2)2 (P4/ncc): ordered moment 0.93 μB (for Cu, 1.5 K, neutron powder diffraction)."], "structure": {"cell": {"a": 8.858, "c": 5.532}, "sites": [["Bi", "8c", 0.1696, 0.6696, 0], ["Cu", "4a", 0, 0, 0.2046], ["O", "16d", 0.1119, 0.1861, 0.1893]], "relaxed_in": "r²SCAN", "starting_structure": "a calculated one from the Alexandria database"}, "ground_state": {"method": "r²SCAN", "program": "dft", "energy_above_hull_meV_per_atom": 88, "band_gap_eV": 1.43, "band_gap_with_spin_orbit_eV": 1.38, "magnetic_order": "antiferromagnetic"}, "notes_on_the_results": {"notes": ["At their nearest, the two edges' k-points lie 0.30 Å⁻¹ apart.", "The gap with spin–orbit coupling is HSE06's, less the 0.06 eV that the coupling takes from the gap in r²SCAN on this structure.", "The remaining notes are on the crystal's structure and ground state.", "The crystal lies 88 meV per atom above another structure of this formula, a measured one (COD 1006031) in space group P4/ncc."]}, "run_times": {"this_property": ["HSE06 single point with band energies (14 atoms, 45 k-points, bands at 8 k-points, spin-polarised): 91 s on 16 vCPUs (AMD EPYC)."]}}